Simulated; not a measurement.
{"formula": "Cu3SbSe4", "space_group": "I-42m", "property": "the band gap in the modified Becke–Johnson potential, a semilocal stand-in for a hybrid", "method": {"name": "the mBJ potential, starting from the crystal as relaxed in r²SCAN", "program": "VASP 6.6.1", "run_in": "mBJ", "in_general": "Tran and Blaha's potential (2009) is made for gaps. It is self-consistent on the ground state's structure and magnetic order, without spin–orbit coupling. In our tests against measured gaps, it erred by 0.2 eV without bias for 29 common s–p semiconductors, where r²SCAN was 0.55 too low. mBJ averaged 0.7 too low for wide-gap insulators, 0.4 for empty d shells and 1.3 for copper(I). Open d shells can be far off. VASP gives the potential and its levels, and our own scripts find the band edges.", "caveats": ["The authors of mBJ fitted its two parameters to the measured band gaps of 23 solids, and this crystal may have been among them."]}, "values": {"band_gap_in_mBJ_in_eV": 0, "excess_of_the_least_direct_gap_over_the_band_gap_in_mBJ_in_eV": null}, "structure": {"cell": {"a": 5.664, "c": 11.286}, "sites": [["Cu", "2a", 0, 0, 0], ["Cu", "4d", 0, 0.5, 0.25], ["Sb", "2b", 0, 0, 0.5], ["Se", "8i", 0.2343, 0.2343, 0.1337]], "relaxed_in": "r²SCAN", "starting_structure": "a measured one from the Crystallography Open Database"}, "notes_on_the_results": {"notes": ["Band gap in mBJ, by VASP, on the structure that r²SCAN gave: none, as the valence and conduction bands overlap, by at least 0.39 eV. The valence bands' top is at Γ, and the conduction bands' bottom at a point near k = (0.51, 0.49, 0.13). The bands cross or nearly do, for instance at Γ. It was run without spin, as the ground state has no moments, so a gap that needs moments, as a Mott insulator's does, would be missed. Here k is in the reciprocal axes of the conventional cell.", "The potential's strength c, which follows from the cell's mean of |∇ρ|/ρ, is 1.26. Becke and Johnson's own potential has c = 1.", "Band gap in r²SCAN itself, by our DFT code in the ground state: none, as the valence and conduction bands overlap, by at least 0.48 eV. The valence bands' top is at Γ, and the conduction bands' bottom at a point near k = (0.51, 0.49, 0.13). The bands cross or nearly do, for instance at Γ."]}, "run_times": {"this_calculation": ["VASP, mBJ ground state and band-edge search (8 atoms, 147 k-points): 5.2 min on 16 vCPUs (Intel Xeon)."]}}